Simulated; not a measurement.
{"series": "The ions of BMe₃₋ₙ(NH2)ₙ, in the gas", "what_changes": "the number of Me ligands that NH2 replaces, n", "about": "These values are gathered from the members' own records, and the series may have further members that aren't given here. A pair of members is compared in the methods that have both. The methods disagree on it if two put it in opposite orders, each by more than any stated margin, and it's otherwise too close to tell if one is within that margin. Signs are counted likewise. A percentage is null where the mean size is within the margin. Agreement between methods doesn't show that they're right.", "quantities": [{"quantity": "the vertical ionisation energy, in eV", "methods_and_checks": ["Single points in PySCF, in a triple-zeta basis with diffuse functions (quadruple zeta for CCSD(T)), on ωB97X-D3(BJ) structures, with a shared spin–orbit shift and, unless the value is vertical, zero-point energy. A member may never have been made. The check that follows covers only the members that are marked as within it. On 58 measured vertical ionisation energies of main-group molecules (all closed-shell, and mostly halides, hydrides and organics), ωB97M-V is off by a mean of 0.14 eV (1.3%), which passes the limit of 3% that was set beforehand, as do its trends."], "members": [{"member": "BMe3", "note": "It's within the check.", "ωB97M-V": 10.82, "PBE0-D3(BJ)": 10.58, "r²SCAN-D4": 10.39, "B2GP-PLYP-D3(BJ)": 10.84, "CCSD(T)": 11.01}, {"member": "BMe2(NH2)", "note": "It's within the check.", "ωB97M-V": 10.52, "PBE0-D3(BJ)": 10.33, "r²SCAN-D4": 10.16, "B2GP-PLYP-D3(BJ)": 10.49, "CCSD(T)": 10.6}, {"member": "BMe(NH2)2", "note": "It's within the check.", "ωB97M-V": 9.24, "PBE0-D3(BJ)": 9.01, "r²SCAN-D4": 8.86, "B2GP-PLYP-D3(BJ)": 9.21, "CCSD(T)": 9.31}, {"member": "B(NH2)3", "note": "It's within the check.", "ωB97M-V": 9.11, "PBE0-D3(BJ)": 8.84, "r²SCAN-D4": 8.62, "B2GP-PLYP-D3(BJ)": 9.08, "CCSD(T)": 9.21}], "agreement": {"margin": 0.05, "all methods": {"on_each_member's_sign": {"agree": 4, "disagree": 0}, "on_each_pair's_order": {"agree": 6, "disagree": 0}}, "PBE0-D3(BJ) against ωB97M-V": {"on_each_member's_sign": {"agree": 4, "disagree": 0}, "on_each_pair's_order": {"agree": 6, "disagree": 0}, "mean_difference": -0.232, "mean_absolute_difference_as_percent_of_the_mean_size": 2.3, "mean_absolute_difference_in_changes_between_members_as_percent_of_their_mean_size": 3.9}, "r²SCAN-D4 against ωB97M-V": {"on_each_member's_sign": {"agree": 4, "disagree": 0}, "on_each_pair's_order": {"agree": 6, "disagree": 0}, "mean_difference": -0.415, "mean_absolute_difference_as_percent_of_the_mean_size": 4.2, "mean_absolute_difference_in_changes_between_members_as_percent_of_their_mean_size": 6.9}, "B2GP-PLYP-D3(BJ) against ωB97M-V": {"on_each_member's_sign": {"agree": 4, "disagree": 0}, "on_each_pair's_order": {"agree": 6, "disagree": 0}, "mean_difference": -0.0175, "mean_absolute_difference_as_percent_of_the_mean_size": 0.3, "mean_absolute_difference_in_changes_between_members_as_percent_of_their_mean_size": 2.3}, "CCSD(T) against ωB97M-V": {"on_each_member's_sign": {"agree": 4, "disagree": 0}, "on_each_pair's_order": {"agree": 6, "disagree": 0}, "mean_difference": 0.11, "mean_absolute_difference_as_percent_of_the_mean_size": 1.1, "mean_absolute_difference_in_changes_between_members_as_percent_of_their_mean_size": 5.9}}}, {"quantity": "the adiabatic ionisation energy, in eV", "methods_and_checks": ["Single points in PySCF, in a triple-zeta basis with diffuse functions (quadruple zeta for CCSD(T)), on ωB97X-D3(BJ) structures, with a shared spin–orbit shift and, unless the value is vertical, zero-point energy. A member may never have been made. Each ion has the lowest form that any start reached. Other isomers weren't searched for, and may lie lower. The check that follows covers only the members that are marked as within it. On 34 measured adiabatic ionisation energies of main-group molecules (mostly small hydrides, halides and alkyls, and none of Ga, In, Sn or Zn), ωB97M-V is off by a mean of 0.16 eV (1.6%), which passes the limit of 3% that was set beforehand, as do its trends."], "members": [{"member": "BMe3", "note": "It's within the check.", "ωB97M-V": 9.79, "PBE0-D3(BJ)": 9.61, "r²SCAN-D4": 9.47, "B2GP-PLYP-D3(BJ)": 9.8, "CCSD(T)": 9.95}, {"member": "BMe2(NH2)", "ωB97M-V": 9.65, "PBE0-D3(BJ)": 9.46, "r²SCAN-D4": 9.32, "B2GP-PLYP-D3(BJ)": 9.67, "CCSD(T)": 9.78}, {"member": "BMe(NH2)2", "ωB97M-V": 9.11, "PBE0-D3(BJ)": 8.89, "r²SCAN-D4": 8.74, "B2GP-PLYP-D3(BJ)": 9.08, "CCSD(T)": 9.18}, {"member": "B(NH2)3", "ωB97M-V": 8.98, "PBE0-D3(BJ)": 8.73, "r²SCAN-D4": 8.57, "B2GP-PLYP-D3(BJ)": 8.95, "CCSD(T)": 9.08}], "agreement": {"margin": 0.05, "all methods": {"on_each_member's_sign": {"agree": 4, "disagree": 0}, "on_each_pair's_order": {"agree": 6, "disagree": 0}}, "PBE0-D3(BJ) against ωB97M-V": {"on_each_member's_sign": {"agree": 4, "disagree": 0}, "on_each_pair's_order": {"agree": 6, "disagree": 0}, "mean_difference": -0.21, "mean_absolute_difference_as_percent_of_the_mean_size": 2.2, "mean_absolute_difference_in_changes_between_members_as_percent_of_their_mean_size": 8.1}, "r²SCAN-D4 against ωB97M-V": {"on_each_member's_sign": {"agree": 4, "disagree": 0}, "on_each_pair's_order": {"agree": 6, "disagree": 0}, "mean_difference": -0.357, "mean_absolute_difference_as_percent_of_the_mean_size": 3.8, "mean_absolute_difference_in_changes_between_members_as_percent_of_their_mean_size": 10.4}, "B2GP-PLYP-D3(BJ) against ωB97M-V": {"on_each_member's_sign": {"agree": 4, "disagree": 0}, "on_each_pair's_order": {"agree": 6, "disagree": 0}, "mean_difference": -0.0075, "mean_absolute_difference_as_percent_of_the_mean_size": 0.2, "mean_absolute_difference_in_changes_between_members_as_percent_of_their_mean_size": 6.4}, "CCSD(T) against ωB97M-V": {"on_each_member's_sign": {"agree": 4, "disagree": 0}, "on_each_pair's_order": {"agree": 6, "disagree": 0}, "mean_difference": 0.115, "mean_absolute_difference_as_percent_of_the_mean_size": 1.2, "mean_absolute_difference_in_changes_between_members_as_percent_of_their_mean_size": 10.1}}}, {"quantity": "the peak of the total cross section for ionisation by electrons, in Å²", "methods_and_checks": ["The binary-encounter-Bethe (BEB) model, on PySCF's Hartree–Fock orbitals with its threshold moved to DFT's ionisation energy, or on G₀W₀'s levels from ωB97X-D3(BJ). Both have core potentials beyond Ne. On 13 measured peak cross sections of main-group molecules (etchants, CO2 and halides of Si, Ga, Ge and Sn), BEB on Hartree–Fock's levels is off by a mean of 1.54 Å² (20.6%), and it misses the limits that were set beforehand (20% in values, 50% in their differences, and 85% of those with the right sign). On those 13, BEB on G₀W₀'s levels is off by 22.7%, and misses the limits too. On 7 more (alcohols, oxides of nitrogen and C2H2), which are too few to judge, the two are off by 12.5% and 20.6%, or 16.1% and 19.5% with a rough value for SiMe4."], "members": [{"member": "BMe3", "BEB on Hartree–Fock's levels": 11.1, "BEB on G₀W₀'s levels": 11.8}, {"member": "BMe2(NH2)", "BEB on Hartree–Fock's levels": 10.2, "BEB on G₀W₀'s levels": 11.2}, {"member": "BMe(NH2)2", "BEB on Hartree–Fock's levels": 9.87, "BEB on G₀W₀'s levels": 10.8}, {"member": "B(NH2)3", "BEB on Hartree–Fock's levels": 9.76, "BEB on G₀W₀'s levels": 10.5}], "agreement": {"BEB on G₀W₀'s levels against BEB on Hartree–Fock's levels": {"on_each_member's_sign": {"agree": 4, "disagree": 0}, "on_each_pair's_order": {"agree": 6, "disagree": 0}, "mean_difference": 0.843, "mean_absolute_difference_as_percent_of_the_mean_size": 8.2, "mean_absolute_difference_in_changes_between_members_as_percent_of_their_mean_size": 25.1}}}, {"quantity": "the mean static electronic polarisability, in Å³", "methods_and_checks": ["ωB97M-V without its VV10 term, in PySCF, with all electrons in x2c-TZVPPall and diffuse functions. The polarisability is the electronic part alone, from the dipole in small static fields. The check that follows covers only the members that are marked as within it. On 16 measured polarisabilities (of hydrides, halides, three metallocenes and OsO4), ωB97M-V is off by a mean of 0.31 Å³ (3.6%), which passes the limit of 6% that was set beforehand, as do its trends."], "members": [{"member": "BMe3", "ωB97M-V": 8.11}, {"member": "BMe2(NH2)", "ωB97M-V": 7.52}, {"member": "BMe(NH2)2", "ωB97M-V": 6.97}, {"member": "B(NH2)3", "ωB97M-V": 6.4}]}]}